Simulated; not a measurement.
{"step": "Al(CH3)3Cl* → Al(CH3)2Cl* + CH3*", "face": "θ-CuAl₂(001)", "about": "Part of a network of reactions for the thermal atomic layer deposition of CuAl2 on itself. The slab was cut from the crystal at rev-vdW-DF2's lattice (a = 6.044, c = 4.870 Å), and is 7.1 Å thick, with its lowest 55% of atoms held and Al outermost. In rev-vdW-DF2 it had the lowest surface energy of 29 endings of 9 low-index faces that aren't polar, each in its smallest cell, at chemical potentials midway between those of the film's equilibria with its two neighbouring solids. In rev-vdW-DF2's tests of this slab with Cl, CO and an adatom, a finer k-mesh than the energies' moved an energy of adsorption by up to 0.07 eV (5.8%), a wider cell (where the site was the same) by 0.02 eV (1.8%), and more held layers by 0.10 eV (8.0%), where the percentages are of those energies' mean size. The film is taken to be this form of the crystal, though it may grow in another, or be amorphous.", "method": "Plane-wave PAW DFT in our DFT code. rev-vdW-DF2 made the structures and vibrations, from starts that learned potentials proposed, and r²SCAN+rVV10, optB88-vdW and RPBE are single points on those structures. optB88-vdW is close kin to rev-vdW-DF2, so their agreement shows little, and RPBE has no dispersion, so it binds large fragments too weakly. A star marks what is adsorbed. Each fragment is alone in its cell on a clean face, where a film that grows is crowded and rough. Energies are electronic, with no zero-point energy unless they say so. The slab is Al64Cu24, with its lowest 48 atoms held, in a cell of 1.46 nm² by 27.5 Å, with a dipole correction. Its k-mesh is 3×3 for structures and 3×3 for energies, which are extrapolated from a Gaussian smearing of 0.2 eV. Each energy had a search for lower electronic states. rev-vdW-DF2's also tested for a magnet, and the other methods have spin only where it found one. Wavenumbers are with the slab held still, so by the reduced mass the stretch of a bond to one of its atoms is too low, by up to about half where that atom is much the lighter. Reactants and products are each at their lowest found, and apart, from runs that aren't among those timed here. For a metal complex that any cycle doses, a whole silane, H2, O2, O3 and N2O, that is only among the forms in which it lands from the gas. Atoms count as bonded within 1.22 times the sum of their covalent radii plus 0.1 Å, and hollows of different stacking aren't told apart.", "search": "The learned potential PET-MAD began 18 scans and 40 guesses with the bonds half made, and refined the lowest, which it also tried at 24 other places. Another learned potential climbed from 32 copies of the lowest tops. DFT tried 2 of the lowest paths, and a lower one may exist. Moves between sites and conformers are taken to be faster than the step. One calculator jumped between all these structures, which is the likely cause of any warning on its trajectory's energy.", "known_errors": ["Against 15 barriers of small molecules on Ru, Rh, Ir and NiAl, derived from measurements (three are those of functionals that match molecular beams, one of them RPBE), the mean absolute error was 0.41 eV (46% of the mean size) in rev-vdW-DF2, 0.50 (55%) in r²SCAN+rVV10, 0.35 (39%) in optB88-vdW and 0.16 (18%) in RPBE. On average rev-vdW-DF2 put the 7 from the gas 0.56 eV (77%) too low, the 5 splittings on the surface 0.29 eV (31%) too low and the 3 recombinations 0.28 eV (22%) too high. In rev-vdW-DF2, 29 differences between them of over 0.2 eV (0.87 on average) were 58% off, and 86% had the right sign. So rev-vdW-DF2 missed our pass mark (0.2 eV and 25%, with differences under 50% off and 85% right in sign). RPBE met it. Trends between faces are barely tested. No measured case had a halogen, a precursor or a large ligand, or was on Mo or a silicide.", "In all 26 whole reactions that were checked against tabulated enthalpies (of metal halides, carbonyls and RuO₄), all four methods put the way from the gaseous precursor to the film too far uphill, by a mean 1.6 to 1.9 eV a molecule (47% to 57% of the mean size). Their spread doesn't show this error, and how it's shared among the steps is unknown.", "A random 162 steps were searched again on PET-MAD alone, about three times as hard and from another seed. In rev-vdW-DF2 its top was over 0.1 eV lower (about 14% of a typical barrier) in 24, and that much higher in 11. Only 10 of the lower ones were converged saddles that lead to the products, and those were at most 0.5 eV lower.", "As a test of the program alone, VASP made r²SCAN+rVV10 single points on the same structures for 1099 steps of smaller fragments without spin. Its barriers differed from our DFT code's by a mean 0.004 eV (0.6% of their mean size), and by at most 0.03."], "outcome": "The top is a saddle that was converged on DFT's forces, with a negative curvature along its mode. DFT relaxations from its two sides gave the structures before and after it. Those could stop at 0.05 eV/Å, so either may be a shelf and no true minimum. The Al–C distance is already 2.58 Å in the minimum before this saddle, which is past what counts as a bond. ", "top_above_the_reactants_eV": {"rev-vdW-DF2": 0.28, "r²SCAN+rVV10": 0.36, "optB88-vdW": 0.3, "RPBE": 0.49, "range": "0.21 eV, 59% of their mean size (0.08 eV without RPBE)"}, "reaction_energy_eV": {"rev-vdW-DF2": -0.54, "r²SCAN+rVV10": -0.56, "optB88-vdW": -0.53, "RPBE": -0.48, "range": "0.08 eV, 15% of their mean size (0.03 eV without RPBE)", "signs": "agree"}, "rates": {"about": "By transition-state theory, at kT/h over the highest in free energy of the top and the two sides, with no tunnelling, diffusion or count of equivalent paths. Where two fragments meet, a constant is per site, and is to be multiplied by both coverages. The adsorbate's atoms vibrate harmonically on a rigid slab, with imaginary modes and those under 50 cm⁻¹ raised to that, which understates the entropy of what is loosely bound.", "°C": [200, 300, 400], "forward": {"rev-vdW-DF2_zero_point_change_to_the_top_eV": 0.01, "rev-vdW-DF2_prefactor_over_the_top_at_300_°C_per_s": "1.8e+12", "log10_rate_constant_per_s": {"rev-vdW-DF2": [9.2, 9.7, 10.1], "r²SCAN+rVV10": [8.3, 9.0, 9.5], "optB88-vdW": [9.0, 9.6, 10.0], "RPBE": [7.0, 7.9, 8.5], "range": [2.2, 1.8, 1.6], "range_without_RPBE": [0.9, 0.7, 0.6]}}, "backward": {"rev-vdW-DF2_zero_point_change_to_the_top_eV": 0.01, "rev-vdW-DF2_prefactor_over_the_top_at_300_°C_per_s": "8.0e+11", "log10_rate_constant_per_s": {"rev-vdW-DF2": [3.0, 4.6, 5.6], "r²SCAN+rVV10": [2.0, 3.7, 4.9], "optB88-vdW": [2.9, 4.5, 5.6], "RPBE": [1.5, 3.3, 4.5], "range": [1.5, 1.3, 1.1], "range_without_RPBE": [1.0, 0.9, 0.7]}}}, "in_rev-vdW-DF2": {"apart": {"Al(CH3)3Cl*": "C to 1 Al; Cl to 1 Al", "Al(CH3)2Cl*": "Al to 2 Al; Cl to 1 Al", "CH3*": "C to 1 Al"}, "along_the_path": {"before": {"eV_against_the_top_on_the_structures_mesh": 0.0, "parting_Al1–C6_Å": 2.58, "bonded": "Al to 2 Al; C to 1 Al; Cl to 1 Al"}, "top": {"eV_against_the_top_on_the_structures_mesh": 0.0, "parting_Al1–C6_Å": 2.8, "bonded": "Al to 2 Al; C to 1 Al; Cl to 1 Al"}, "after": {"eV_against_the_top_on_the_structures_mesh": -0.56, "parting_Al1–C6_Å": 3.79, "bonded": "Al to 1 Al; C to 1 Al; Cl to 1 Al"}}, "at_the_top": {"bonds_to_the_slab_Å": {"Al1–Al(s)": [2.81, 2.92], "C6–Al(s)": [2.06], "Cl14–Al(s)": [2.65]}, "own_bonds_Å": {"Al1–C2": 1.98, "Al1–C10": 1.98, "Al1–Cl14": 2.31}, "bader_charge_e": -1.02, "bader_charges_e": {"Al1": 2.07, "C2": -0.7, "C6": -0.69, "C10": -0.7, "Cl14": -0.87}, "work_function_eV": {"clean": 4.06, "with_it": 4.27}, "largest_move_of_a_slab_atom_Å": 0.58, "wavenumbers_cm-1": "25 33 50 66 78 85 92 101 111 164 172 189 243 257 299 414 529 577 611 648 664 664 667 703 1174 1177 1200 1369 1381 1399 1400 1402 1406 2905 2917 2918 2979 2979 2986 2987 3008 3009", "structure_Å": "Al1 0.00 0.00 2.75; C2 -1.47 1.08 3.53; H3 -2.47 0.78 3.20; H4 -1.33 2.15 3.31; H5 -1.45 0.97 4.63; C6 -1.97 -1.96 2.37; H7 -3.05 -1.78 2.43; H8 -1.80 -3.05 2.42; H9 -1.56 -1.56 3.31; C10 1.06 -1.47 3.54; H11 2.14 -1.33 3.35; H12 0.92 -1.48 4.63; H13 0.79 -2.48 3.17; Cl14 1.62 1.61 2.38; Al(s) -1.32 -1.32 0.52; Al(s) 0.66 0.66 0.10"}}, "doubts": ["Some of these results are doubtful; see the notes after them."], "notes_on_the_results": {"doubts": ["On a rigid slab the saddle has no imaginary mode, so its lowest one is left out of the rates."]}, "run_times": ["a search for a fragment's poses with the learned potential PET-MAD (102 atoms): 1,067 s on 16 vCPUs (AMD EPYC).", "a search for a step's saddles with the learned potential PET-MAD (102 atoms): 967 s on 16 vCPUs (AMD EPYC).", "rev-vdW-DF2 search for a saddle and its ends in our DFT code, with the learned potential PET-MAD choosing the steps, 3 runs (102 atoms): 512 to 1,425 s each on 16 vCPUs (AMD EPYC).", "rev-vdW-DF2 relaxation of a slab in our DFT code (88 atoms): 45 s on 16 vCPUs (AMD EPYC).", "rev-vdW-DF2 single point on a slab in our DFT code, with a search for lower electronic states, 3 runs (88 to 102 atoms): 40 to 316 s each on 16 vCPUs (AMD EPYC, Intel Xeon).", "r²SCAN+rVV10 single point on a slab in our DFT code, with a search for lower electronic states, 2 runs (88 to 102 atoms): 124 to 254 s each on 16 vCPUs (AMD EPYC).", "optB88-vdW single point on a slab in our DFT code, with a search for lower electronic states, 2 runs (88 to 102 atoms): 56 to 75 s each on 16 vCPUs (AMD EPYC).", "RPBE single point on a slab in our DFT code, with a search for lower electronic states, 2 runs (88 to 102 atoms): 32 to 74 s each on 16 vCPUs (AMD EPYC).", "searches for saddles and their ends with a learned potential, and not DFT (102 atoms): 50 s on one shared H100.", "rev-vdW-DF2 force constants of an adsorbate by finite differences in our DFT code, 3 runs (102 atoms): 788 to 1,279 s each on 16 vCPUs (AMD EPYC)."]}